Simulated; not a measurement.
{"formula": "MnScGaS4", "space_group": "Pnma", "property": "lattice thermal conductivity", "of": {"temperature_K": 600}, "method": {"name": "the phonons' Boltzmann equation with three-phonon, four-phonon and isotope scattering but none by spins, and wave-like tunnelling between branches, on forces from r²SCAN", "program": "The DFT code, phono3py 4.13 and FourPhonon 1.3, with our own scripts for the force constants", "known_error": "In our test of r²SCAN near 300 K on 7 crystals with such strongly damped phonons, it was typically a factor of 1.4 from the measured value, and mostly too low. None of those was a metal or a magnet, or held hydrogen."}, "notes": ["The crystal is taken as perfectly ordered, and any mixing of its elements on one kind of site, as in a solid solution, would usually lower the conductivity, and greatly if their masses differ widely.", "The conductivity is a mean over directions, for the perfect lattice as it is at 0 K, whether or not that survives to this temperature.", "The force constants were fitted to the forces in 50 randomly displaced supercells, with Born charges found by perturbation theory with PBEsol+U, on the crystal as relaxed in that, with a U of 3.9 eV on Mn.", "The forces are those of the antiferromagnetic state that was calculated, at 0 K. Heat that the spins carry is left out, and so is their scattering of phonons. That scattering would lower the lattice's part, above all where the spins are disordered. In our test at 300 K, MnF₂, MnO and MnTe, and NiO and Fe₂O₃ with a U, came out at 0.7 to 1.4 times their measured conductivities, but Cr₂O₃ at 3.4 times.", "The strongest bonds set the cubic forces' share, which says little of a loosely held atom.", "The carriers' medians are weighted by the heat that each mode carries, and that of the free path needn't be the product of the other two. These medians follow whichever modes still carry the heat, so more scattering can raise them.", "Branches are counted from the lowest at each wavevector.", "The phonons' mesh has 189 wavevectors, and a listed mode's share of the heat is that of all its equivalent wavevectors together. The modes nearest Γ also stand for the longer waves that the mesh misses, so their shares, and those of the lowest frequencies, depend on the mesh.", "Tunnelling between branches is in the conductivity, and is left out of the shares of the heat and of the medians.", "An element's sites are numbered in the order in which the structure lists them.", "The heat capacity and the diffusivity too are the vibrations' alone.", "Wavevectors q are in the reciprocal axes of the conventional cell.", "The remaining notes are on the crystal's structure and ground state.", "r²SCAN can choose the wrong magnetic order, or give one to a crystal that really has none."], "caution": "Some of these results are doubtful; see the notes after them.", "values": {"conductivity_W_per_m_K": 1.7, "conductivity_by_axis_W_per_m_K": {"a": 1.3, "b": 1.8, "c": 1.9}, "isotopically_pure_conductivity_W_per_m_K": 1.7, "conductivity_in_100_nm_grains_W_per_m_K": 1.3, "conductivity_by_axis_within_one_100_nm_grain_W_per_m_K": {"a": 1.1, "b": 1.4, "c": 1.5}, "frequency_below_which_heat_is_carried_in_100_nm_grains_cm-1": {"50%": 51, "90%": 153}, "percent_of_heat_by_the_lowest_three_branches_in_100_nm_grains": 66, "lattice_thermal_diffusivity_mm2_per_s": 0.84, "isochoric_heat_capacity_MJ_per_m3_K": 1.96, "heat_carriers": {"median_free_path_nm": 21, "median_speed_km_per_s": 2.8, "median_lifetime_ps": 6.9, "percent_of_heat_capacity_that_carries_half_the_heat": 0.43}, "frequency_below_which_heat_is_carried_cm-1": {"50%": 43, "90%": 126}, "percent_of_heat_by_frequency_cm-1": {"0 to 25": 7, "25 to 50": 49, "50 to 75": 25, "75 to 100": 5, "100 to 125": 3, "125 to 150": 3, "150 to 175": 1, "175 to 200": 1, "200 to 225": 1, "over 225": 4}, "percent_of_heat_by_branch": {"1": 24, "2": 29, "3": 20, "4": 3, "5": 6, "6": 0, "7 to 84": 18}, "modes_that_carry_the_most_heat": [{"branch": 2, "at": "q = (0, 1/7, 1/9)", "equivalent_wavevectors": 4, "frequency_cm-1": 29, "speed_km_per_s": 3.1, "lifetime_ps": 36, "percent_of_heat": 6.3}, {"branch": 3, "at": "q = (0, 1/7, 0)", "equivalent_wavevectors": 2, "frequency_cm-1": 36, "speed_km_per_s": 5.4, "lifetime_ps": 22, "percent_of_heat": 6.2}, {"branch": 3, "at": "q = (0, 0, 1/9)", "equivalent_wavevectors": 2, "frequency_cm-1": 39, "speed_km_per_s": 6.4, "lifetime_ps": 16, "percent_of_heat": 5.9}, {"branch": 2, "at": "q = (1/3, 1/7, 1/9)", "equivalent_wavevectors": 8, "frequency_cm-1": 39, "speed_km_per_s": 2.9, "lifetime_ps": 11, "percent_of_heat": 3.5}, {"branch": 2, "at": "q = (1/3, 0, 1/9)", "equivalent_wavevectors": 4, "frequency_cm-1": 34, "speed_km_per_s": 3.0, "lifetime_ps": 17, "percent_of_heat": 3.5}, {"branch": 3, "at": "q = (0, 1/7, 1/9)", "equivalent_wavevectors": 4, "frequency_cm-1": 51, "speed_km_per_s": 5.5, "lifetime_ps": 6.2, "percent_of_heat": 3.2}, {"branch": 1, "at": "q = (0, 1/7, 0)", "equivalent_wavevectors": 2, "frequency_cm-1": 19, "speed_km_per_s": 2.9, "lifetime_ps": 34, "percent_of_heat": 2.9}, {"branch": 1, "at": "q = (1/3, 0, 0)", "equivalent_wavevectors": 2, "frequency_cm-1": 26, "speed_km_per_s": 2.8, "lifetime_ps": 24, "percent_of_heat": 2.9}], "heat_capacity_weighted_anharmonic_linewidth_percent_of_frequency": 5.9, "cubic_forces_at_classical_thermal_displacements_percent_of_harmonic": 27, "four_phonon_percent_of_heat_carrying_phonons_scattering": 15, "tunnelling_percent_of_conductivity": 26}, "structure": {"cell": {"a": 12.832, "b": 7.389, "c": 6.089}, "sites": [["Mn", "4a", 0, 0, 0], ["Sc", "4c", 0.2336, 0.25, 0.5034], ["Ga", "4c", 0.4115, 0.25, 0.9247], ["S", "4c", 0.0706, 0.25, 0.7434], ["S", "4c", 0.4098, 0.25, 0.2905], ["S", "8d", 0.1687, 0.5113, 0.2519]], "relaxed_in": "r²SCAN", "starting_structure": "a calculated one from the Materials Project"}, "ground_state": {"method": "r²SCAN", "program": "dft", "energy_above_hull_meV_per_atom": 21, "magnetic_order": "antiferromagnetic"}, "notes_on_the_results": {"notes": ["The conductivity would be 14% higher without four-phonon scattering, and unchanged in the relaxation-time approximation.", "Our own correction for the longest sound waves, which phono3py's mesh samples poorly, gives 14% of the conductivity.", "The grains' walls are taken to scatter every phonon. The conductivity in grains includes 0.43 W/(m K) of tunnelling, which was calculated again with the walls' scattering added to the modes' widths. The values by axis within one grain include tunnelling.", "Tunnelling isn't calculated again for the mean values without four-phonon scattering and with one isotope of each element, but is held at 0.43 W/(m K).", "By the fitted force constants, the lowest optical mode at Γ is 60 cm⁻¹, moving the atoms mostly along b, with 52% of its kinetic energy on Mn, 31% on S (17% on S1) and 14% on Ga; and the lowest mode of the waves that double the cell, at q = (1/2, 0, 0), is 37 cm⁻¹, moving the atoms mostly along b, with 41% of its kinetic energy on S (20% on S3 and 11% on S1), 24% on Ga, 21% on Mn and 15% on Sc. Under 40 cm⁻¹ the fit can be off by tens of cm⁻¹, and can hide a weak instability. A mode can be low because its atoms are heavy, so these shares needn't show which atom is held most loosely.", "At 600 K its phonons are strongly damped. Heat then also shifts their frequencies, which is left out, and can change the value by a third or more.", "A separate calculation of its harmonic spectrum, by frozen waves, found no imaginary mode at its own wavevectors.", "The remaining notes are on the crystal's structure and ground state.", "Without a U, the gap in r²SCAN of a compound with moments on an open d shell can be several times too narrow."]}, "run_times": {"this_property": ["Drawing of randomly displaced supercells: 2 s on 4 vCPUs (AMD EPYC).", "r²SCAN single point, 54 runs (spin-polarised): from 32 s (112 atoms, 3 k-points) to 2.9 min (140 atoms, 8 k-points) on 16 vCPUs (AMD EPYC), summing to 56 min.", "PBEsol+U single point (28 atoms, 18 k-points, spin-polarised): 28 s on 4 vCPUs (AMD EPYC).", "PBEsol+U single point (28 atoms, 90 k-points, spin-polarised): 34 s on 16 vCPUs (AMD EPYC).", "PBEsol+U relaxation (28 atoms, 18 k-points, spin-polarised, 5 steps): 13 s on 16 vCPUs (AMD EPYC).", "PBEsol+U single point with band energies, 2 runs (28 atoms, 90 k-points, spin-polarised): 27 s (bands at 5 k-points) and 61 s (bands at 71 k-points) on 16 vCPUs (AMD EPYC).", "PBEsol+U DFPT permittivity and Born charges with their ground state (28 atoms, 48 k-points, further k-points of its own for the field's response, spin-polarised): 3.5 min on 16 vCPUs (AMD EPYC).", "phono3py and FourPhonon, phonon Boltzmann transport with three-phonon scattering and randomly sampled four-phonon processes, after a fit of force constants to given forces (28 atoms, 189 three-phonon q-points): 4.5 min on 16 vCPUs (AMD EPYC).", "Together these used 18 vCPU-hours."]}}